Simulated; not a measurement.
{"formula": "AuSiAs", "space_group": "C2", "property": "electronic permittivity and Born charges", "method": {"name": "HSE06 perturbation theory, with the ions held, on the structure from r²SCAN", "program": "dft", "known_error": "In our tests of HSE06 on 19 crystals without moments, the electronic permittivity was typically 2% from the measured one, and at worst 35% too low."}, "notes": ["Those differ slightly, which adds to the error of any difference between the runs, and can by itself fail a check.", "The structure's stability wasn't tested in HSE06.", "The values leave out spin–orbit coupling."], "caution": "Some of these results are doubtful; see the notes after them.", "values": {"electronic_permittivity": null, "refractive_index": null, "principal_refractive_indices": null, "birefringence": null, "reflectance_below_the_gap": null, "electronic_polarisability_Å3_per_formula_unit": null, "electronic_permittivity_tensor": null, "born_charges_e": null}, "structure": {"cell": {"a": 7.409, "b": 6.152, "c": 6.238, "beta": 119.1}, "sites": [["Au", "4c", 0.2497, 0, 0.2624], ["Si", "4c", 0.1812, 0.8664, 0.5776], ["As", "4c", 0.1881, 0.618, 0.0882]], "relaxed_in": "r²SCAN", "starting_structure": "a guess, made by putting other elements into another crystal's structure, and relaxing or resizing it with learned potentials"}, "ground_state": {"method": "r²SCAN", "program": "dft", "energy_above_hull_meV_per_atom": 46, "magnetic_order": "none"}, "notes_on_the_results": {"notes": ["The numbers that follow are only as calculated, and are too unsure to count as results. The response to a field didn't converge with the k-points of our usual mesh, and no finer one was run.", "Electronic permittivity ε∞, with the ions held: 18.04 along b, and from 10.72 to 18.77 in the plane of a and c, with a mean of 15.84. Well below the gap and above the vibrations, the mean gives a refractive index of 3.980, and the birefringence is 1.058.", "Born charges in e, as means over directions: Au −1.15 (principal values −1.66, −1.13 and −0.67), Si +1.44 (principal values +0.58, +1.21 and +2.55), As −0.29 (principal values −1.54, +0.14 and +0.52).", "Where the gap without exact exchange is narrow or closed, as it is here, HSE06's electronic permittivity can be far off.", "The remaining notes are on the crystal's structure and ground state.", "The crystal lies 46 meV per atom above another structure of this formula, one from our own calculations in space group Cc.", "At its size, the gap in r²SCAN is typically 20 to 40% too narrow, by our tests, and can be under half the real one."]}, "run_times": {"this_property": ["HSE06 single point (6 atoms, 60 k-points): 16 s on 16 vCPUs (AMD EPYC).", "HSE06 DFPT permittivity and Born charges with their ground state (6 atoms, 60 k-points): 9.0 min on 16 vCPUs (AMD EPYC).", "r²SCAN DFPT permittivity and Born charges with their ground state (6 atoms, 60 k-points): 87 s on 4 vCPUs (AMD EPYC).", "r²SCAN DFPT permittivity and Born charges with their ground state (6 atoms, 175 k-points, further k-points of its own for the field's response): 53 s on 16 vCPUs (AMD EPYC).", "Together these used 2.8 vCPU-hours."]}}